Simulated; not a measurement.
{"formula": "BaSr(SeO3)2", "space_group": "R-3", "property": "spin–orbit splittings at the band edges", "method": {"name": "r²SCAN with spin–orbit coupling", "program": "dft", "known_error": "In our tests on 11 semiconductors with no atom heavier than tellurium, r²SCAN's split-off energies were typically 5% under the measured ones (in Carrier and Wei, arXiv:cond-mat/0403409), while its gaps are usually too narrow, and its spin splittings have had only one test against measurement (Sakano et al., arXiv:1205.3005)."}, "notes": ["The bands, and so the gap, were made self-consistent with spin–orbit coupling, with no atom moved.", "The crystal has an inversion, which with time reversal keeps every level twofold, so no band's spins are split.", "Coordinates of k are in the reciprocal axes of the conventional cell.", "The remaining notes are on the crystal's structure and ground state.", "The gap in r²SCAN is typically 20 to 30% too narrow, by our tests."], "values": {"r²SCAN_gap_without_the_coupling_eV": 4.72, "r²SCAN_gap_with_the_coupling_eV": 4.71, "valence_top_at": "zone-boundary point k = (0, 0, 1.5)", "conduction_bottom_at": "near k = (0.56, −0.29, 0.85)", "valence_spin_splitting_meV": 0, "valence_spin_splitting_coefficient_α_eV_Å": 0, "conduction_spin_splitting_meV": 0, "conduction_spin_splitting_coefficient_α_eV_Å": 0}, "structure": {"cell": {"a": 5.862, "c": 18.12}, "sites": [["Ba", "3a", 0, 0, 0], ["Sr", "3b", 0, 0, 0.5], ["Se", "6c", 0, 0, 0.2084], ["O", "18f", 0.034, 0.2795, 0.2475]], "relaxed_in": "r²SCAN", "starting_structure": "a calculated one from the Alexandria database"}, "ground_state": {"method": "r²SCAN", "program": "dft", "energy_above_hull_meV_per_atom": 95, "magnetic_order": "none"}, "notes_on_the_results": {"notes": ["Without the coupling, neither edge is a threefold level that lies clear of the other bands, so no split-off energy is given."]}, "run_times": {"this_property": ["r²SCAN+SOC single point with band energies (10 atoms, 4×4×4 k-mesh, with a search for the band edges over many further k-points): 9 s on 16 vCPUs (AMD EPYC)."]}}